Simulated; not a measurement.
{"formula": "Sr4TiN4", "space_group": "P-1", "property": "electric field gradients and quadrupole couplings", "method": {"name": "r²SCAN", "program": "dft", "known_error": "In our tests on 74 crystals, 83 quadrupole couplings of various elements lay typically 10% from the measured ones, and within 25% four times in five, though small ones can be far off."}, "notes": ["The gradients are for atoms at rest. Vzz is the tensor's principal value of largest size. A coupling is the size of eQVzz/h, for the isotope's tabulated quadrupole moment Q (Stone, IAEA, INDC(NDS)-0833, 2021). A site's number counts its element's sites in the structure's order.", "The remaining notes are on the crystal's structure and ground state.", "The gap in r²SCAN is typically 20 to 30% too narrow, by our tests."], "caution": "Some of these results are doubtful; see the notes after them.", "values": {"sites": {"Sr1": {"Vzz_1e21_V_per_m2": 8.2, "asymmetry": 0.6, "isotope": "87Sr", "quadrupole_coupling_size_MHz": 60.5, "highest_NQR_line_MHz": 9.78}, "Sr2": {"Vzz_1e21_V_per_m2": 12.7, "asymmetry": 0.56, "isotope": "87Sr", "quadrupole_coupling_size_MHz": 93.9, "highest_NQR_line_MHz": 15.2}, "Sr3": {"Vzz_1e21_V_per_m2": -13.0, "asymmetry": 0.35, "isotope": "87Sr", "quadrupole_coupling_size_MHz": 95.6, "highest_NQR_line_MHz": 15.8}, "Sr4": {"Vzz_1e21_V_per_m2": 13.6, "asymmetry": 0.24, "isotope": "87Sr", "quadrupole_coupling_size_MHz": 100, "highest_NQR_line_MHz": 16.7}, "Ti": {"Vzz_1e21_V_per_m2": -2.88, "asymmetry": 0.76, "isotope": "49Ti", "quadrupole_coupling_size_MHz": 17.2, "highest_NQR_line_MHz": 3.46}, "N1": {"Vzz_1e21_V_per_m2": -1.37, "asymmetry": 0.99, "isotope": "14N", "quadrupole_coupling_size_MHz": 0.677, "highest_NQR_line_MHz": 0.675}, "N2": {"Vzz_1e21_V_per_m2": 2.32, "asymmetry": 0.81, "Vzz_axis": "at 88° to its shortest bond (to Ti)", "isotope": "14N", "quadrupole_coupling_size_MHz": 1.15, "highest_NQR_line_MHz": 1.09}, "N3": {"Vzz_1e21_V_per_m2": -1.57, "asymmetry": 0.7, "Vzz_axis": "at 26° to its shortest bond (to Ti)", "isotope": "14N", "quadrupole_coupling_size_MHz": 0.775, "highest_NQR_line_MHz": 0.717}, "N4": {"Vzz_1e21_V_per_m2": -2.57, "asymmetry": 0.5, "Vzz_axis": "at 14° to its shortest bond (to Ti)", "isotope": "14N", "quadrupole_coupling_size_MHz": 1.27, "highest_NQR_line_MHz": 1.11}}}, "structure": {"cell": {"a": 6.306, "b": 6.431, "c": 9.255, "alpha": 72.45, "beta": 80.3, "gamma": 67.82}, "sites": [["Sr", "2i", 0.2185, 0.4331, 0.3379], ["Sr", "2i", 0.2258, 0.9601, 0.1173], ["Sr", "2i", 0.2686, 0.7787, 0.5297], ["Sr", "2i", 0.2758, 0.5091, 0.9321], ["Ti", "2i", 0.2747, 0.1539, 0.7448], ["N", "2i", 0.0372, 0.2905, 0.8876], ["N", "2i", 0.0956, 0.1785, 0.583], ["N", "2i", 0.4645, 0.3494, 0.6913], ["N", "2i", 0.4684, 0.8365, 0.8507]], "relaxed_in": "r²SCAN", "starting_structure": "a calculated one from the Materials Project"}, "ground_state": {"method": "r²SCAN", "program": "dft", "energy_above_hull_meV_per_atom": 0, "magnetic_order": "none"}, "notes_on_the_results": {"notes": ["By Löwdin's projections, N2's p orbital along the axis of Vzz holds 1.37 electrons, and the two across it 1.43 each on average; N3's p orbital along the axis of Vzz holds 1.42 electrons, and the two across it 1.40 each on average; N4's p orbital along the axis of Vzz holds 1.43 electrons, and the two across it 1.39 each on average. These counts move charge from anions to cations, so they compare only between sites with like neighbours, and to about 0.03 electron. In our tests an imbalance of under 0.2 electron followed the gradient poorly.", "Where the asymmetry is near 1, Vzz's sign and axis say little."]}, "run_times": {"this_property": ["r²SCAN single point with electric field gradients (18 atoms, 140 k-points): 13 s on 16 vCPUs (AMD EPYC).", "r²SCAN single point (18 atoms, 140 k-points): 22 s on 16 vCPUs (AMD EPYC).", "Together these used 9.3 vCPU-minutes."]}}